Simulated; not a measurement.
{"formula": "AgSbS2", "space_group": "C2/c", "property": "Raman spectrum", "method": {"name": "harmonic modes at Γ, from force constants, Born charges and Raman tensors by perturbation theory in r²SCAN, with Placzek's formula for a powder's areas at 532 nm and 300 K, off resonance", "program": "The DFT code, with our own scripts for the modes, their symmetries and their areas", "known_error": "In our tests on 40 insulators, half of 110 measured Raman lines were met within 1.4%, and nine in ten within 7%; the line of largest area was the one that is measured strongest in 8 of 10 crystals (whose spectra we took from memory), and no efficiency was set against a measured one."}, "notes": ["Strongest means of largest area. Widths aren't calculated, and a narrow line may stand taller.", "Only a few kinds of bond are examined in naming a mode's motion, so it may also stretch others.", "The values leave out spin–orbit coupling.", "The remaining notes are on the crystal's structure and ground state.", "r²SCAN puts Cu's and Ag's filled d levels too high, so such a compound's gap is typically 0.6 to 1.1 eV too narrow, and can close."], "caution": "Some of these results are doubtful; see the notes after them.", "structure": {"cell": {"a": 12.796, "b": 4.627, "c": 13.274, "beta": 98.65}, "sites": [["Ag", "4a", 0, 0, 0], ["Ag", "4e", 0, 0.4918, 0.25], ["Sb", "8f", 0.2451, 0.0244, 0.8722], ["S", "8f", 0.1087, 0.3075, 0.4142], ["S", "8f", 0.1439, 0.1522, 0.699]], "relaxed_in": "r²SCAN", "starting_structure": "a measured one from the Crystallography Open Database"}, "values": {"lines_allowed_by_symmetry": 21, "strongest_line_cm-1": 312, "strongest_line_percent_of_area": 19, "strongest_line_efficiency_1e-9_per_cm_per_sr": 7200, "total_efficiency_1e-9_per_cm_per_sr": 38000, "lines": [{"frequency_cm-1": 29, "symmetry": "Ag", "area_percent_of_strongest": null, "kinetic_energy_and_motion": "Ag 55%, Sb 29%, S 15%"}, {"frequency_cm-1": 31, "symmetry": "Bg", "area_percent_of_strongest": null, "kinetic_energy_and_motion": "Sb 46%, Ag 36%, S 18%"}, {"frequency_cm-1": 52, "symmetry": "Bg", "area_percent_of_strongest": 1, "kinetic_energy_and_motion": "Ag 84%"}, {"frequency_cm-1": 60, "symmetry": "Ag", "area_percent_of_strongest": 25, "kinetic_energy_and_motion": "Sb 56%, Ag 29%"}, {"frequency_cm-1": 60, "symmetry": "Bg", "area_percent_of_strongest": 3, "kinetic_energy_and_motion": "Sb 80%, S 19%"}, {"frequency_cm-1": 69, "symmetry": "Ag", "area_percent_of_strongest": 43, "kinetic_energy_and_motion": "Sb 76%"}, {"frequency_cm-1": 80, "symmetry": "Bg", "area_percent_of_strongest": "<1", "kinetic_energy_and_motion": "Ag 50%, Sb 28%, S 23%"}, {"frequency_cm-1": 104, "symmetry": "Bg", "area_percent_of_strongest": 7, "kinetic_energy_and_motion": "Sb 81%, S 17%"}, {"frequency_cm-1": 115, "symmetry": "Ag", "area_percent_of_strongest": 47, "kinetic_energy_and_motion": "Sb 83%, S 17%"}, {"frequency_cm-1": 172, "symmetry": "Ag", "area_percent_of_strongest": 37, "kinetic_energy_and_motion": "S 95%"}, {"frequency_cm-1": 178, "symmetry": "Bg", "area_percent_of_strongest": 10, "kinetic_energy_and_motion": "S 76%, Ag 19%; stretches Ag–S"}, {"frequency_cm-1": 190, "symmetry": "Ag", "area_percent_of_strongest": 85, "kinetic_energy_and_motion": "S 82%, Sb 16%; stretches Ag–S"}, {"frequency_cm-1": 193, "symmetry": "Bg", "area_percent_of_strongest": 3, "kinetic_energy_and_motion": "S 94%; stretches Ag–S"}, {"frequency_cm-1": 255, "symmetry": "Ag", "area_percent_of_strongest": 78, "kinetic_energy_and_motion": "S 94%; stretches Sb–S and Ag–S"}, {"frequency_cm-1": 258, "symmetry": "Bg", "area_percent_of_strongest": 2, "kinetic_energy_and_motion": "S 86%"}, {"frequency_cm-1": 268, "symmetry": "Ag", "area_percent_of_strongest": 34, "kinetic_energy_and_motion": "S 94%; stretches Sb–S and Ag–S"}, {"frequency_cm-1": 277, "symmetry": "Ag", "area_percent_of_strongest": 40, "kinetic_energy_and_motion": "S 86%; stretches Sb–S"}, {"frequency_cm-1": 281, "symmetry": "Bg", "area_percent_of_strongest": 1, "kinetic_energy_and_motion": "S 86%; stretches Ag–S and Sb–S"}, {"frequency_cm-1": 305, "symmetry": "Bg", "area_percent_of_strongest": 4, "kinetic_energy_and_motion": "S 85%; stretches Sb–S"}, {"frequency_cm-1": 312, "symmetry": "Ag", "area_percent_of_strongest": 100, "kinetic_energy_and_motion": "S 89%; stretches Sb–S"}, {"frequency_cm-1": 317, "symmetry": "Bg", "area_percent_of_strongest": "<1", "kinetic_energy_and_motion": "S 87%; stretches Sb–S"}], "optical_modes_by_where_symmetry_allows_them": {"Raman": "10Ag + 11Bg", "infrared": "12Au + 12Bu"}, "mean_electronic_permittivity": 8.27}, "ground_state": {"method": "r²SCAN", "program": "dft", "energy_above_hull_meV_per_atom": 0, "magnetic_order": "none"}, "notes_on_the_results": {"notes": ["Its lines under 50 cm⁻¹ aren't counted among the strongest, in the shares or in the efficiencies. They lie close to the laser's own line, and their areas go nearly as the inverse square of an unsure frequency. As calculated, and in percent of the strongest line above 50 cm⁻¹, those areas are 19 at 29 and 6 at 31 cm⁻¹.", "The line at 190 cm⁻¹ is 85% as strong as the strongest, so a small error could make them change places.", "In the vibration at 312 cm⁻¹, with the largest move of an atom taken as 0.1 Å, the first-order changes of length include +0.03 to +0.05 Å for Ag–S (2.39 to 2.63 Å long, and changing most at 2.39) and −0.11 to −0.02 Å for Sb–S (2.45 to 2.53 Å long, and changing most at 2.45).", "For the three strongest lines above 50 cm⁻¹, the sites with at least 15% of the kinetic energy are: S1 (78%) in the Ag line at 312 cm⁻¹; S2 (80%) and Sb (16%) in the Ag line at 190 cm⁻¹; S2 (53%) and S1 (41%) in the Ag line at 255 cm⁻¹. An element's sites are numbered in the structure's order.", "With a least direct gap of only 1.76 eV in r²SCAN, the Raman strengths are rough, and in our test a gap of 1.2 eV gave ZnO the wrong strongest line. They grow fast as a gap narrows, so any error in the gap shows in them, and a laser of 2.33 eV that is near the real gap, or above it, gives other strengths, by resonance.", "A separate calculation of its harmonic spectrum, by frozen waves, found no imaginary mode at its own wavevectors.", "The remaining notes are on the crystal's structure and ground state.", "Learned potentials relaxed some other structures of this formula and put them higher, and DFT didn't calculate them, so one may still be lower."]}, "run_times": {"this_property": ["r²SCAN DFPT Γ-point phonons, permittivity and Born charges with their ground state (16 atoms, 40 k-points, further k-points of its own for the field's response): 3.3 min on 16 vCPUs (AMD EPYC).", "r²SCAN DFPT Raman tensors and χ⁽²⁾ with their ground state (16 atoms, 50 k-points, 147-point k-mesh for the density and further k-points of its own for the field's response): 2.2 min on 16 vCPUs (AMD EPYC).", "Together these used 89 vCPU-minutes."]}}